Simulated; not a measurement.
{"formula": "AgP3Se6", "space_group": "C2", "property": "effective masses", "method": {"name": "r²SCAN+rVV10 without spin–orbit coupling or phonons, as the bare bands' conductivity masses, averaged over each edge's carriers at 300 K", "program": "The DFT code and BoltzTraP2 26.3.1", "known_error": "In our tests against HSE06 with spin–orbit coupling, r²SCAN's mean masses were 8% off for the electrons of 12 semiconductors and 13% off for the holes of nine, which were mostly too light."}, "notes": ["The layers lie in the ab plane.", "A carrier's mass is the harmonic mean over directions.", "The distance to the next band is the least at one k-point, among the states within 0.1 eV of the edge.", "Coordinates of k are in the reciprocal axes of the conventional cell.", "The remaining notes are on the crystal's structure and ground state.", "r²SCAN+rVV10 puts Cu's and Ag's filled d levels too high, so such a compound's gap is typically 0.6 to 1.1 eV too narrow, and can close."], "caution": "The crystal's structure or ground state is in some doubt; see the notes after the results.", "structure": {"cell": {"a": 6.254, "b": 11.385, "c": 6.98, "beta": 105.9}, "sites": [["Ag", "2a", 0, 0, 0], ["P", "2a", 0, 0.3367, 0], ["P", "4c", 0.0501, 0.6828, 0.1655], ["Se", "4c", 0.2197, 0.5225, 0.2793], ["Se", "4c", 0.2402, 0.341, 0.747], ["Se", "4c", 0.224, 0.1976, 0.2397]], "relaxed_in": "r²SCAN+rVV10", "starting_structure": "a calculated one, made by putting other elements into a structure from the Materials Project or the Crystallography Open Database and relaxing it with the learned potential PET-OMat"}, "values": {"electron_mass_mₑ": 0.68, "electron_masses_by_direction_mₑ": {"at 19° from [101]": 0.55, "along b": 0.57, "at 13° from [10−1]": 1.1}, "electron_mass_within_layers_mₑ": 0.62, "electron_density_of_states_mass_mₑ": 1.1, "effective_density_of_conduction_states_at_300_K_per_cm3": 2.7e+19, "conduction_bottom_at": "near k = (0.36, 1, −0.32)", "distance_to_the_next_conduction_band_eV": 0.4, "hole_mass_mₑ": 0.69, "hole_masses_by_direction_mₑ": {"at 17° from the normal to the ab plane": 0.42, "along b": 0.92, "at 17° from a": 1.2}, "hole_mass_within_layers_mₑ": 0.98, "hole_density_of_states_mass_mₑ": 0.77, "effective_density_of_valence_states_at_300_K_per_cm3": 1.7e+19, "valence_top_at": "zone-boundary point k = (0, 0, 0.5)", "distance_to_the_next_valence_band_eV": 0.46}, "ground_state": {"method": "r²SCAN+rVV10", "program": "dft", "energy_above_hull_meV_per_atom": 13, "magnetic_order": "none"}, "notes_on_the_results": {"notes": ["The remaining notes are on the crystal's structure and ground state.", "The crystal's relaxation moved far from the starting structure."]}, "run_times": {"this_property": ["r²SCAN+rVV10 single point with band energies, 5 runs (10 atoms, 45 k-points): from 10 s (bands at 75 k-points) to 29 s (bands at 320 k-points) on 16 vCPUs (AMD EPYC), summing to 1.8 min.", "r²SCAN+rVV10 single point with band energies, 2 runs (10 atoms, 45 k-points): 10 s (bands at 1 k-point) and 23 s (bands at 40 k-points) on 4 vCPUs (AMD EPYC).", "BoltzTraP2, band interpolation and Boltzmann transport (10 atoms, 3 bands, 613 irreducible k-points): 24 s on 4 vCPUs (AMD EPYC).", "Together these used 33 vCPU-minutes."]}}